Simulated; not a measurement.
{"subject": "A step of wet etching: the Si–H bond of SiH₃–H, attacked in water by OH⁻, with 3 further water molecules", "context": "The molecule can be a dissolved product of etching. The etchant is met in TMAH, KOH and ammonia baths. Clusters and etchants are crossed systematically, so this needn't be a workable etch, and one step's rate isn't a film's etch rate.", "cluster_smiles": "[SiH3:1][H:2]", "etchant_smiles": "[OH-:3]", "numbered_atoms": "1 is the centre, 2 leaves it, and 3 or an atom like it attacks. Protons on N, O, S and halogens are free to move, so the names are of the starting forms.", "total_charge": -1, "method": {"search": "A learned potential (OrbMol-v2), with a correction for the solvent that we fitted to DFT, searched at random for the complexes, intermediates and saddles, with protons passing directly or by way of the other molecules. It kept only paths on which the named etchant breaks the named bond, though a water may bind the centre too, and which leave the cluster's other bonds whole. So an attack by another of the molecules, on another bond or on a capping group may be faster. Most of that search ran on a quicker network that we taught to copy the potential, which then refined the lowest. All structures are closed shells, so no path by way of radicals, or of the solid's own electrons and holes, was searched.", "structures_and_vibrations": "B3LYP-D4 in PySCF, in a C-PCM continuum of water with SMD's radii (but at least 2 Å for metals), then converged the lowest candidates, followed each saddle downhill to both its ends by relaxations in short steps, and gave the vibrations, by differences of its forces. Its basis is def2-SVP on H to F, and def2-TZVP on heavier atoms without the main groups' f functions, with diffuse functions on N, chalcogens and halogens. Every structure, vibration and energy here is from DFT or beyond. ", "energies": "Final energies are single points by PySCF, in the def2-TZVPD basis with density fitting, in SMD's continuum of water at 25 °C, with SMD18's radii for Br and I and at least 2 Å for each metal. Elements past Kr have def2's scalar-relativistic core potentials, and there is no other relativity, no spin–orbit coupling and no counterpoise correction. The second continuum is C-PCM, with 1.2 times the van der Waals radii (1.32 Å for H, and at least 2.4 Å for metals) and no surface tensions. The values in a vacuum are on the same structures. There most ions with two or more negative charges don't bind their last electrons, which only the basis holds in. CCSD(T) is a composite estimate of its basis limit in a vacuum, with ωB97M-V's solvation energy added: Hartree–Fock in quadruple zeta, MP2's correlation extrapolated from triple and quadruple zeta (both by PySCF), and Psi4's DLPNO-CCSD(T) less its local MP2 in triple zeta, with its normal cut-offs, but for a tight one on pairs and looser ones on triples. The bases are jun-cc-pV(n+d)Z for H, B to F and Al to Cl, cc-pwCVnZ for the d block, and aug-cc-pwCVnZ less its highest diffuse shell for the heavier p block, with core potentials from Cu on. The d block's outer cores and the heavier p block's d shells are correlated, and other cores are frozen. On 14 small reactions of ours, the local approximation was 0.014 eV (0.6% of their mean size) from canonical CCSD(T) on average, and at most 0.04 eV (3%), and bound every complex a little too weakly.", "charges_and_bond_orders": "Charges, Wiberg's bond orders (both in intrinsic atomic orbitals) and frontier levels are ωB97M-V's in SMD. Atoms are numbered by their lines in that point's own structure, and angles are in degrees.", "free_energies": "A free energy adds to each method's energy the zero-point and thermal terms of a rigid rotor and harmonic oscillator, with Grimme's free-rotor entropy for soft modes, at 1 mol/L. Each state is the lowest arrangement that was found for it, with no symmetry number or entropy of conformers, so values are for one bond. Changes of conformer and of hydrogen bonds, the moves of protons away from an intermediate's centre or within the reactants' and products' complexes, and a metal's uptake of water are all taken to be fast.", "barriers_and_rates": "The barrier is the largest rise in free energy along the path, from the separate reactants, their complex, or any intermediate that is reached before that rise's top. B3LYP-D4, with estimated thermal terms, judges which minima off the path are so reached. But where such a minimum seemed deep enough to raise the barrier, and its way in lay within about 30 kJ/mol of that top, ωB97M-V at 25 °C settles it for all methods. Every method's barrier is along the path that is lowest by ωB97M-V, which needn't be its own lowest. Rates are Eyring's, with no tunnelling or recrossing. The continuum is that of pure water at 25 °C at every temperature, which is a rough stand-in for a hot or concentrated bath, and its own entropy is counted in the energy. Bringing molecules together costs a gas's entropy here, so a barrier from the separate reactants probably grows too fast with temperature, by roughly 15 kJ/mol in 100 K, and these rates give no reliable activation energy."}, "known_errors": "These calculations missed their check against measurements, in every method. On 31 measured rates of molecules in water, ωB97M-V's barriers are 13 kJ/mol (17%) off on average, which is over a hundredfold in rate. It orders 49 of 53 clearly different pairs of molecules' rates rightly, but its differences are about as far off as the measured ones are large. Against 19 etch rates of Si, Ge and their compounds, each taken as one site's barrier, it's 27 kJ/mol (30%) off, and orders only 16 of 21 clear pairs rightly, so it doesn't predict selectivities. Its 22 activation energies are 30 kJ/mol (51%) too low on average. No molecule tested an oxidation, fluoride's attack on Si, or any bond of Si or Ge but Si–O, and nothing tested HfO₂, ZrO₂, a low-k film or any III–V compound but AlN. For Si–Si and Si–H bonds, ωB97M-V's barriers are 4 kJ/mol (5%) off on average against five etch rates of silicon, in baths with no oxidant. Water's own path also runs in such a bath, so a barrier above water's doesn't mean that this etchant slows the step. In our own tests, three new searches in place of the one, with an earlier and less thorough way of following them up, moved 102 barriers by 4 kJ/mol (6%) on average, 13 of them by over 10, and by at most 26. Converging and vibrating the structures again in a triple-zeta basis on every atom moved 21 smaller cases' barriers by 1.2 kJ/mol (1.4%) on average, and by at most 4. The forces leave out the grid's response. Adding it, on a finer grid, moved 34 structures' free energies by 0.3 kJ/mol on average (0.4% of a typical barrier), and by at most 3.", "separate_reactants": {"about": "The zero of every level is the cluster alone at 1 mol/L, and the etchant together with its waters at 1 mol/L, each in the continuum.", "cluster": {"centre": "Si1", "centre's_charge": 0.59, "centre's_neighbours": [{"atoms": "Si1–H2", "group": "H, which leaves", "length_ang": 1.484, "bond_order": 0.97, "charge": -0.15}, {"atoms": "Si1–H3", "group": "H", "length_ang": 1.484, "bond_order": 0.97, "charge": -0.15, "angle_from_the_leaving_atom": 109}, {"atoms": "Si1–H4", "group": "H", "length_ang": 1.484, "bond_order": 0.97, "charge": -0.15, "angle_from_the_leaving_atom": 109}, {"atoms": "Si1–H5", "group": "H", "length_ang": 1.484, "bond_order": 0.97, "charge": -0.15, "angle_from_the_leaving_atom": 109}], "highest_filled_eV": -12.002, "lowest_empty_eV": 1.336}, "etchant_with_its_waters": {"molecules": "OH⁻ + 3 H₂O", "highest_filled_eV": -9.85}}, "mechanism": "associative: the centre takes a new group, and the bond breaks afterwards", "lowest_path_found": [{"point": "the reactants' complex", "molecules": "SiH₄ + OH⁻ + 3 H₂O", "free_energy_at_25_C_kJ_per_mol": {"ωB97M-V": 27.6, "PBE0-D3(BJ)": 27.3, "r²SCAN-D4": 27.1, "LC-ωPBE-D3(BJ)": 28.2, "CCSD(T)": 28.5, "ωB97M-V in C-PCM": 32.6}, "energy_without_thermal_terms_by_ωB97M-V_kJ_per_mol": -11.7, "centre": "Si1", "centre's_charge": 0.57, "centre's_neighbours": [{"atoms": "Si1–H2", "group": "H, which leaves", "length_ang": 1.482, "bond_order": 0.96, "charge": -0.15}, {"atoms": "Si1–H7", "group": "H", "length_ang": 1.482, "bond_order": 0.96, "charge": -0.15, "angle_from_the_leaving_atom": 110}, {"atoms": "Si1–H8", "group": "H", "length_ang": 1.483, "bond_order": 0.96, "charge": -0.14, "angle_from_the_leaving_atom": 110}, {"atoms": "Si1–H9", "group": "H", "length_ang": 1.485, "bond_order": 0.96, "charge": -0.15, "angle_from_the_leaving_atom": 109}]}, {"point": "saddle 1", "what": "Between the two ends of its descents, Si1–O4 forms.", "unstable_mode_per_cm": "99i", "that_mode_mostly_changes": ["Si1–O4"], "free_energy_at_25_C_kJ_per_mol": {"ωB97M-V": 51.2, "PBE0-D3(BJ)": 52.8, "r²SCAN-D4": 49.1, "LC-ωPBE-D3(BJ)": 56.3, "CCSD(T)": 55.4, "ωB97M-V in C-PCM": 46.1}, "energy_without_thermal_terms_by_ωB97M-V_kJ_per_mol": -6.1, "centre": "Si1", "centre's_charge": 0.59, "centre's_neighbours": [{"atoms": "Si1–H2", "group": "H, which leaves", "length_ang": 1.481, "bond_order": 0.95, "charge": -0.16}, {"atoms": "Si1–O4", "group": "OH", "length_ang": 2.512, "bond_order": 0.13, "charge": -0.93, "hydrogen_bonds_accepted": 2, "angle_from_the_leaving_atom": 79}, {"atoms": "Si1–H7", "group": "H", "length_ang": 1.479, "bond_order": 0.95, "charge": -0.16, "angle_from_the_leaving_atom": 116}, {"atoms": "Si1–H8", "group": "H", "length_ang": 1.514, "bond_order": 0.88, "charge": -0.22, "angle_from_the_leaving_atom": 102}, {"atoms": "Si1–H9", "group": "H", "length_ang": 1.481, "bond_order": 0.95, "charge": -0.16, "angle_from_the_leaving_atom": 115}]}, {"point": "intermediate 1", "what": "an adduct", "molecules": "SiH₅O⁻ + 3 H₂O", "free_energy_at_25_C_kJ_per_mol": {"ωB97M-V": 36.5, "PBE0-D3(BJ)": 38.0, "r²SCAN-D4": 36.2, "LC-ωPBE-D3(BJ)": 42.4, "CCSD(T)": 39.7, "ωB97M-V in C-PCM": 28.1}, "energy_without_thermal_terms_by_ωB97M-V_kJ_per_mol": -24.9, "centre": "Si1", "centre's_charge": 0.66, "centre's_neighbours": [{"atoms": "Si1–H2", "group": "H, which leaves", "length_ang": 1.573, "bond_order": 0.8, "charge": -0.3}, {"atoms": "Si1–O6", "group": "OH", "length_ang": 1.932, "bond_order": 0.34, "charge": -0.89, "hydrogen_bonds_accepted": 2, "angle_from_the_leaving_atom": 177}, {"atoms": "Si1–H7", "group": "H", "length_ang": 1.5, "bond_order": 0.9, "charge": -0.21, "angle_from_the_leaving_atom": 93}, {"atoms": "Si1–H8", "group": "H", "length_ang": 1.5, "bond_order": 0.91, "charge": -0.21, "angle_from_the_leaving_atom": 93}, {"atoms": "Si1–H9", "group": "H", "length_ang": 1.498, "bond_order": 0.9, "charge": -0.21, "angle_from_the_leaving_atom": 93}]}, {"point": "saddle 2", "what": "Between the two ends of its descents, Si1–H2 breaks.", "unstable_mode_per_cm": "245i", "that_mode_mostly_changes": ["Si1–H2"], "free_energy_at_25_C_kJ_per_mol": {"ωB97M-V": 65.7, "PBE0-D3(BJ)": 63.9, "r²SCAN-D4": 60.7, "LC-ωPBE-D3(BJ)": 72.5, "CCSD(T)": 73.6, "ωB97M-V in C-PCM": 63.8}, "energy_without_thermal_terms_by_ωB97M-V_kJ_per_mol": 13.7, "centre": "Si1", "centre's_charge": 0.93, "centre's_neighbours": [{"atoms": "Si1–H2", "group": "H, which leaves", "length_ang": 2.254, "bond_order": 0.22, "charge": -0.48}, {"atoms": "Si1–O6", "group": "OH", "length_ang": 1.677, "bond_order": 0.72, "charge": -0.92, "hydrogen_bonds_accepted": 0, "angle_from_the_leaving_atom": 77}, {"atoms": "Si1–H7", "group": "H", "length_ang": 1.483, "bond_order": 0.89, "charge": -0.2, "angle_from_the_leaving_atom": 79}, {"atoms": "Si1–H8", "group": "H", "length_ang": 1.505, "bond_order": 0.83, "charge": -0.23, "angle_from_the_leaving_atom": 174}, {"atoms": "Si1–H9", "group": "H", "length_ang": 1.483, "bond_order": 0.89, "charge": -0.2, "angle_from_the_leaving_atom": 79}], "other_imaginary_modes_counted_as_real_per_cm": ["12i"]}, {"point": "intermediate 2", "what": "an intermediate with the bond broken and a new group on the centre", "molecules": "SiH₄O + H⁻ + 3 H₂O", "free_energy_at_25_C_kJ_per_mol": {"ωB97M-V": 45.2, "PBE0-D3(BJ)": 42.2, "r²SCAN-D4": 36.1, "LC-ωPBE-D3(BJ)": 51.9, "CCSD(T)": 50.3, "ωB97M-V in C-PCM": 40.8}, "energy_without_thermal_terms_by_ωB97M-V_kJ_per_mol": 2.0, "centre": "Si1", "centre's_charge": 1.01, "centre's_neighbours": [{"atoms": "Si1–H2", "group": "H, which leaves", "length_ang": 3.455, "bond_order": 0, "charge": -0.51}, {"atoms": "Si1–O3", "group": "OH", "length_ang": 1.647, "bond_order": 0.78, "charge": -0.94, "hydrogen_bonds_accepted": 1, "angle_from_the_leaving_atom": 36}, {"atoms": "Si1–H7", "group": "H", "length_ang": 1.484, "bond_order": 0.92, "charge": -0.18, "angle_from_the_leaving_atom": 143}, {"atoms": "Si1–H8", "group": "H", "length_ang": 1.487, "bond_order": 0.91, "charge": -0.19, "angle_from_the_leaving_atom": 85}, {"atoms": "Si1–H9", "group": "H", "length_ang": 1.488, "bond_order": 0.89, "charge": -0.2, "angle_from_the_leaving_atom": 99}]}, {"point": "saddle 3", "what": "Between the two ends of its descents, H10 moves from O3 to H2.", "unstable_mode_per_cm": "1157i", "that_mode_mostly_changes": ["H2–H10", "O3–H10"], "free_energy_at_25_C_kJ_per_mol": {"ωB97M-V": 47.7, "PBE0-D3(BJ)": 44.0, "r²SCAN-D4": 34.8, "LC-ωPBE-D3(BJ)": 54.4, "CCSD(T)": 54.6, "ωB97M-V in C-PCM": 46.2}, "energy_without_thermal_terms_by_ωB97M-V_kJ_per_mol": 3.8, "centre": "Si1", "centre's_charge": 1.01, "centre's_neighbours": [{"atoms": "Si1–H2", "group": "H, which leaves", "length_ang": 3.398, "bond_order": 0, "charge": -0.43}, {"atoms": "Si1–O3", "group": "OH", "length_ang": 1.627, "bond_order": 0.86, "charge": -1.03, "hydrogen_bonds_accepted": 0, "angle_from_the_leaving_atom": 34}, {"atoms": "Si1–H7", "group": "H", "length_ang": 1.491, "bond_order": 0.91, "charge": -0.19, "angle_from_the_leaving_atom": 144}, {"atoms": "Si1–H8", "group": "H", "length_ang": 1.494, "bond_order": 0.88, "charge": -0.22, "angle_from_the_leaving_atom": 94}, {"atoms": "Si1–H9", "group": "H", "length_ang": 1.493, "bond_order": 0.88, "charge": -0.22, "angle_from_the_leaving_atom": 94}], "other_changing_bonds": [{"atoms": "H2–H10", "length_ang": 1.072, "bond_order": 0.43}, {"atoms": "O3–H10", "length_ang": 1.178, "bond_order": 0.45}]}, {"point": "the products' complex", "molecules": "SiH₃O⁻ + H₂ + 3 H₂O", "free_energy_at_25_C_kJ_per_mol": {"ωB97M-V": -68.7, "PBE0-D3(BJ)": -60.5, "r²SCAN-D4": -71.8, "LC-ωPBE-D3(BJ)": -63.1, "CCSD(T)": -72.2, "ωB97M-V in C-PCM": -70.7}, "energy_without_thermal_terms_by_ωB97M-V_kJ_per_mol": -94.4, "centre": "Si1", "centre's_charge": 1.01, "centre's_neighbours": [{"atoms": "Si1–H2", "group": "H₂, which leaves", "length_ang": 3.939, "bond_order": 0, "charge": 0.01}, {"atoms": "Si1–O3", "group": "O", "length_ang": 1.611, "bond_order": 0.9, "charge": -1.04, "hydrogen_bonds_accepted": 3}, {"atoms": "Si1–H7", "group": "H", "length_ang": 1.497, "bond_order": 0.88, "charge": -0.21}, {"atoms": "Si1–H8", "group": "H", "length_ang": 1.497, "bond_order": 0.88, "charge": -0.22}, {"atoms": "Si1–H9", "group": "H", "length_ang": 1.497, "bond_order": 0.88, "charge": -0.22}], "imaginary_modes_counted_as_real_per_cm": ["50i"]}], "barrier": {"at_25_C_kJ_per_mol": {"ωB97M-V": 65.7, "PBE0-D3(BJ)": 63.9, "r²SCAN-D4": 60.7, "LC-ωPBE-D3(BJ)": 72.5, "CCSD(T)": 73.6, "ωB97M-V in C-PCM": 63.8}, "range_over_the_methods_kJ_per_mol": 12.9, "that_range_as_percent_of_ωB97M-V's_barrier": 20, "by_ωB97M-V_it_runs": "from the separate reactants to saddle 2", "its_parts_by_ωB97M-V_kJ_per_mol": {"energy_in_a_vacuum": -27.7, "the_continuum": 41.4, "zero_point_energy": 8.2, "thermal_enthalpy": -4.0, "minus_T_times_entropy": 47.8}, "the_same_rise_by_the_structures'_B3LYP-D4_kJ_per_mol": 90.6}, "rates": [{"celsius": 25, "barrier_by_ωB97M-V_kJ_per_mol": 65.7, "log10_of_the_rate_per_second_with_1_mol_per_L_of_etchant": {"ωB97M-V": 1.3, "PBE0-D3(BJ)": 1.6, "r²SCAN-D4": 2.2, "LC-ωPBE-D3(BJ)": 0.1, "CCSD(T)": -0.1, "ωB97M-V in C-PCM": 1.6}, "log10_of_the_dilute_rate_constant_from_the_separate_reactants_by_ωB97M-V_L_per_mol_s": 1.3}, {"celsius": 80, "barrier_by_ωB97M-V_kJ_per_mol": 74.3, "log10_of_the_rate_per_second_with_1_mol_per_L_of_etchant": {"ωB97M-V": 1.9, "PBE0-D3(BJ)": 2.1, "r²SCAN-D4": 2.6, "LC-ωPBE-D3(BJ)": 0.9, "CCSD(T)": 0.7, "ωB97M-V in C-PCM": 2.2}}], "another_path": {"mechanism": "associative: the centre takes a new group, and the bond breaks afterwards", "points": ["the reactants' complex", "saddle 1", "intermediate 1", {"point": "saddle 4", "what": "Between the two ends of its descents, Si1–H2 breaks and H16 moves from O3 to H2.", "unstable_mode_per_cm": "879i", "that_mode_mostly_changes": ["O3–H16", "H2–H16"], "free_energy_at_25_C_kJ_per_mol": {"ωB97M-V": 77.8, "PBE0-D3(BJ)": 74.0, "r²SCAN-D4": 65.1, "LC-ωPBE-D3(BJ)": 82.5, "CCSD(T)": 86.1, "ωB97M-V in C-PCM": 73.5}, "energy_without_thermal_terms_by_ωB97M-V_kJ_per_mol": 29.3, "centre": "Si1", "centre's_charge": 0.91, "centre's_neighbours": [{"atoms": "Si1–H2", "group": "H₂, which leaves", "length_ang": 2.065, "bond_order": 0.23, "charge": -0.29}, {"atoms": "Si1–O6", "group": "OH", "length_ang": 1.723, "bond_order": 0.6, "charge": -0.93, "hydrogen_bonds_accepted": 1, "angle_from_the_leaving_atom": 176}, {"atoms": "Si1–H7", "group": "H", "length_ang": 1.475, "bond_order": 0.92, "charge": -0.18, "angle_from_the_leaving_atom": 79}, {"atoms": "Si1–H8", "group": "H", "length_ang": 1.483, "bond_order": 0.9, "charge": -0.18, "angle_from_the_leaving_atom": 79}, {"atoms": "Si1–H9", "group": "H", "length_ang": 1.48, "bond_order": 0.91, "charge": -0.19, "angle_from_the_leaving_atom": 79}], "other_changing_bonds": [{"atoms": "H2–H16", "length_ang": 0.964, "bond_order": 0.52}, {"atoms": "O3–H16", "length_ang": 1.31, "bond_order": 0.35}]}, "the products' complex"], "barrier_at_25_C_kJ_per_mol": {"ωB97M-V": 77.8, "PBE0-D3(BJ)": 74.0, "r²SCAN-D4": 65.1, "LC-ωPBE-D3(BJ)": 82.5, "CCSD(T)": 86.1, "ωB97M-V in C-PCM": 73.5}}, "net_reaction": {"about": "That bond's reaction with the neutral reagent, between separate molecules in the continuum with no explicit water, each at 1 mol/L but for water, which is pure. Against eight measured equilibria, ωB97M-V's net reactions are 28 kJ/mol (109%) too favourable for the four in which HF replaces a borate's OH, and 6 (47%) off on average for the rest.", "smiles": "O + [SiH4] >> O[SiH3] + [H][H]", "free_energy_at_25_C_kJ_per_mol": {"ωB97M-V": -55.1, "PBE0-D3(BJ)": -47.9, "r²SCAN-D4": -58.9, "LC-ωPBE-D3(BJ)": -51.0, "CCSD(T)": -54.7, "ωB97M-V in C-PCM": -62.5}, "energy_without_thermal_terms_by_ωB97M-V_kJ_per_mol": -43.2}, "starts_in_the_search": 8346, "series": ["Si–H, with H or SiH₃ on the centre, in which what changes is the number of SiH₃ groups on the centre", "Si–H, with H or GeH₃ on the centre, in which what changes is the number of GeH₃ groups on the centre", "Si–H, with H or OH on the centre, in which what changes is the number of OH groups on the centre", "Si–H, with H or F on the centre, in which what changes is the number of F groups on the centre", "Si–H, with H or NH₂ on the centre, in which what changes is the number of NH₂ groups on the centre", "Si–H, with H or CH₃ on the centre, in which what changes is the number of CH₃ groups on the centre", "SiH₃–H with each etchant"], "structures_ang": {"the separate cluster": ["Si 0.000 0.000 0.000", "H 0.096 1.354 0.601", "H 1.251 -0.303 -0.740", "H -0.196 -1.005 1.074", "H -1.151 -0.045 -0.936"], "the reactants' complex": ["Si -1.509 -1.770 -0.327", "H -2.244 -0.530 0.018", "O -1.026 2.141 -1.188", "O 0.275 -0.044 2.315", "O 2.592 -0.051 -1.034", "O 0.988 1.492 0.333", "H -0.141 -1.436 -0.788", "H -1.435 -2.656 0.860", "H -2.231 -2.478 -1.416", "H -1.794 1.712 -0.784", "H 0.566 0.559 1.548", "H 0.744 -0.878 2.167", "H 1.977 0.560 -0.502", "H 2.032 -0.800 -1.285", "H -0.246 1.901 -0.579", "H 1.451 2.277 0.661"], "saddle 1": ["Si -0.586 -1.980 0.741", "H -0.247 -2.681 -0.519", "O -1.160 1.860 0.644", "O -0.694 -0.100 -0.921", "O 1.645 2.091 0.638", "O 1.806 0.146 -1.396", "H 0.417 -1.009 1.229", "H -0.488 -3.092 1.764", "H -2.000 -1.558 0.871", "H -1.511 1.485 1.465", "H -1.322 -0.325 -1.621", "H 0.787 0.022 -1.294", "H 1.807 1.434 -0.077", "H 0.665 2.080 0.732", "H 1.929 0.568 -2.259", "H -1.051 1.058 0.002"], "intermediate 1": ["Si 0.017 1.729 -1.122", "H 0.859 2.756 -1.965", "O 0.195 0.043 2.302", "O 1.100 -2.446 1.342", "O -0.539 -2.062 -0.915", "O -0.943 0.424 -0.069", "H -0.443 2.789 -0.165", "H -0.868 1.395 -2.285", "H 1.217 0.887 -0.811", "H 0.882 0.720 2.390", "H 0.583 -2.418 0.506", "H 0.870 -1.590 1.768", "H -0.067 -1.993 -1.758", "H -0.724 -1.112 -0.642", "H -1.887 0.636 0.001", "H -0.253 0.240 1.424"], "saddle 2": ["Si 1.127 -1.983 -0.480", "H 0.511 -0.251 0.825", "O 1.046 2.082 0.219", "O -1.921 -0.036 1.208", "O -1.735 2.440 -0.137", "O 0.247 -1.023 -1.537", "H 0.392 -2.694 0.593", "H 1.470 -3.073 -1.460", "H 2.451 -1.491 -0.026", "H -2.325 -0.759 0.703", "H -0.924 -0.159 1.071", "H 1.577 2.024 -0.590", "H -1.954 1.590 0.303", "H -0.753 2.448 -0.098", "H -0.078 -0.234 -1.069", "H 0.868 1.118 0.475"], "intermediate 2": ["Si -0.309 1.977 1.171", "H -0.808 -0.495 -1.192", "O 0.319 1.301 -0.192", "O -2.226 -1.280 0.740", "O 2.697 -0.211 -0.203", "O 0.999 -2.235 -1.205", "H 0.379 3.273 1.394", "H -1.770 2.221 1.032", "H -0.097 1.120 2.368", "H -0.202 0.495 -0.640", "H -2.904 -0.595 0.841", "H -1.677 -0.969 -0.037", "H 1.961 0.436 -0.145", "H 2.245 -1.003 -0.567", "H 0.252 -1.562 -1.229", "H 1.141 -2.473 -2.134"], "saddle 3": ["Si 1.782 1.065 0.591", "H -1.572 1.274 0.092", "O 0.504 2.062 0.447", "O -1.562 -0.866 1.629", "O -1.087 -0.248 -1.889", "O -0.173 -2.345 -0.370", "H 3.023 1.860 0.815", "H 2.007 0.233 -0.629", "H 1.655 0.114 1.734", "H -0.576 1.630 0.263", "H -1.059 -1.468 1.038", "H -1.601 -0.030 1.108", "H -1.284 0.391 -1.150", "H -0.421 0.204 -2.431", "H 0.786 -2.258 -0.255", "H -0.420 -1.618 -0.993"], "the products' complex": ["Si 0.213 -1.487 -1.029", "H -0.971 2.038 -2.330", "O 0.269 -0.482 0.229", "O -1.951 0.727 1.017", "O 0.980 -1.333 2.629", "O 1.704 1.735 0.085", "H 0.663 -2.872 -0.681", "H 1.081 -1.042 -2.164", "H -1.165 -1.630 -1.595", "H -0.849 1.758 -1.632", "H 1.160 0.892 0.121", "H 1.245 2.290 -0.562", "H 0.198 -1.202 3.184", "H 0.700 -1.020 1.717", "H -2.163 1.360 0.316", "H -1.117 0.269 0.697"], "saddle 4": ["Si 0.052 0.018 -1.567", "H -1.438 1.393 -1.178", "O -1.764 1.392 1.073", "O 0.109 -0.036 2.247", "O 2.035 -1.586 0.943", "O 1.363 -1.076 -1.799", "H 0.791 1.014 -0.770", "H -0.332 0.426 -2.940", "H -0.948 -0.830 -0.880", "H -1.696 2.326 1.321", "H -0.609 0.520 1.792", "H -0.361 -0.553 2.917", "H 1.875 -1.486 -0.018", "H 1.337 -1.039 1.374", "H 1.163 -1.888 -2.291", "H -1.577 1.405 -0.224"]}, "run_times": ["search by a learned potential (OrbMol-v2) plus a model of solvation, 2 runs (11 to 16 atoms): 298 to 711 s each on 16 vCPUs (AMD EPYC, Intel Xeon).", "convergence of saddles, with the descents to their ends, by B3LYP-D4 in C-PCM water, in PySCF, 4 runs (16 atoms): 249 to 418 s each on 4 vCPUs (Intel Xeon).", "relaxation of the lowest candidates by B3LYP-D4 in C-PCM water, in PySCF, 10 runs (2 to 16 atoms): 12 to 259 s each on 4 vCPUs (AMD EPYC, Intel Xeon).", "vibrations by B3LYP-D4 in C-PCM water, in PySCF, 13 runs (2 to 16 atoms): 4 to 413 s each on 4 vCPUs (AMD EPYC, Intel Xeon).", "search by a learned potential (OrbMol-v2) plus a model of solvation, 4 runs (2 to 6 atoms): 10 to 18 s each on 4 vCPUs (AMD EPYC).", "def2-TZVPD single points in PySCF, in four functionals in SMD water, and in ωB97M-V also in C-PCM and a vacuum, 13 runs (2 to 16 atoms): 5 to 208 s each on 4 vCPUs (AMD EPYC, Intel Xeon)."]}